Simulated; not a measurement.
{"material": "amorphous SiO₂/largely crystalline HfO₂ with an oxide layer of 75% Al and 25% V", "family": "dipole layers between amorphous silica and largely crystalline hafnia", "design": {"dopant": "V", "codopant": "Al", "share": 75}, "added_cations_1e14_per_cm2": {"Al": 5.44, "V": 1.81}, "method": "Learned potentials made this structure. NEP89 quenched the two films, and PET-MAD relaxed them, and then, with every mass set to 25 u, melted the middle of the stack at 5000 K, held it at 3200 K for 4.5 ps, cooled it to 1400 K in 9 ps and then to 100 K, and relaxed it. r²SCAN at 500 eV (PAW, Γ point, dipole correction) then relaxed it for up to 12 steps, towards 0.12 eV/Å. Atoms tagged 0 stayed where the potentials put them, and those tagged 2 moved as one body. The undoped stacks' and crystalline oxides' values were calculated beforehand in the DFT code, with the same PAW files. A threshold shift is the vacuum step of a blank, which is the same stack with a layer of HfO₂, less this stack's.", "check_against_measurements": "This method missed its check: for six elements, differences between mean shifts were 0.32 V off, where 0.25 was allowed and predicting no change gives 0.44. That supports a large change's direction, and not its size. The other quantities are unchecked. Measured with Al alone, in other stacks: +40 mV for each 10¹⁴/cm² (Suarez-Segovia et al., IEEE Electron Device Letters), and +0.12 V for 0.56 nm of its oxide (Zheng et al., IEEE Transactions on Electron Devices, 2022). No measured shift was compared for V.", "limits": "There is no silicon channel, gate metal or fixed charge, and the layer was put at the interface by hand. The potentials have no explicit long-range electrostatics. PET-MAD's energies favour large dipoles more than r²SCAN's do, so it probably exaggerates differences between layers. The slab's free faces can set its gap. The melt's height is fixed by an assumed volume for each oxide, which the added thickness mostly repeats.", "note": "This is one small glass. Its step scatters from glass to glass by 0.6 to 1.2 V, depending on the layer, so only the mean of many is a prediction. A state's shares are as the DFT code divides it among the atoms, and another division would give other shares.", "zero_of_the_shifts": "The blank only adds HfO₂ to HfO₂, which should shift nothing, yet its vacuum step lies 0.26 ± 0.05 V from that of the stack with no layer, for an unknown cause. So the zero of these shifts is unsure by about that much, and those from the blank were mostly more negative than the measured ones.", "threshold_shift_of_all_cells_V": {"mean": 0.284, "standard_error": 0.077, "cells": 127, "mean_from_the_stack_with_no_layer": 0.555}, "r2SCAN": {"vacuum_step_hafnia_less_silica_eV": -2.586, "slab_gap_eV": 2.14, "highest_filled_state_shares": {"O": 0.95, "Si": 0.03, "Hf": 0.0, "Al": 0.01, "V": 0.0}, "lowest_empty_state_shares": {"O": 0.24, "Si": 0.0, "Hf": 0.02, "Al": 0.01, "V": 0.74}, "threshold_shift_V": 1.037, "largest_force_left_eV_per_angstrom": 0.101, "dopants": {"Al": {"effective_coordination_number": 3.96, "oxygen_bond_angstrom": 1.776, "share_of_its_oxygens_on_Si": 0.32, "share_of_its_oxygens_on_Hf": 0.64}, "V": {"effective_coordination_number": 3.49, "oxygen_bond_angstrom": 1.707, "share_of_its_oxygens_on_Si": 0.11, "share_of_its_oxygens_on_Hf": 0.56}}, "Si_O_Si_bridges": 44, "oxygens_on_one_Si": 8, "O_O_bonds": 0}, "structure_from_the_learned_potentials": {"cell_angstrom": [10.5, 10.5, 29.0], "elements": "O O Si O O O O O O O Si O O O Si Si O O Si Si O O Si Si O O Si O Si Si O Si Si Si Si Si O Si Si O Si O Si O O O O O Si O O O O O O Si O O O O O O O Si O O Si O O O O O Hf O O Hf O O O O O Hf Hf Hf O Hf O O O O Hf O O O Hf O O Hf Hf O O O O O O O Hf O O O Hf Hf Hf O O O O O O O O Hf O O O Hf Hf Hf O Hf O Hf O O Hf O O O O Hf Hf Hf O O O O O Al O O Al O V O O Al Al O Al O Al V O O O O", "tags": "0101110100101101000010010111110001110000000001010000111101111101111110002112122122111122222122111122112112122111211221212211211212222112112212211111111111111111111111", "positions_angstrom": [[8.918, 8.432, 8.43], [3.27, 0.09, 12.258], [9.775, 1.052, 7.197], [8.065, 10.093, 10.252], [9.294, 7.602, 10.836], [5.703, 0.491, 11.081], [4.837, 8.443, 8.028], [2.636, 9.829, 14.824], [6.283, 1.078, 8.644], [0.777, 1.049, 6.61], [5.244, 7.633, 13.349], [5.702, 6.305, 5.6], [0.29, 9.694, 10.147], [4.907, 6.644, 10.023], [7.134, 6.383, 6.472], [2.927, 0.518, 13.807], [3.78, 4.45, 5.345], [2.109, 9.531, 5.485], [1.842, 8.138, 6.326], [5.511, 2.351, 7.999], [6.07, 10.458, 15.742], [2.535, 3.349, 7.299], [4.111, 5.93, 5.996], [7.804, 3.943, 10.42], [6.579, 3.515, 7.776], [8.271, 10.221, 13.733], [0.604, 0.834, 9.923], [3.58, 5.064, 11.609], [10.243, 6.656, 14.56], [9.286, 8.983, 9.938], [4.159, 5.885, 7.62], [8.142, 3.76, 7.498], [2.794, 3.078, 8.868], [0.667, 2.255, 12.688], [2.002, 4.759, 11.261], [9.757, 6.196, 11.568], [8.94, 2.442, 6.897], [2.239, 0.499, 6.183], [9.228, 8.556, 6.84], [8.087, 7.658, 6.07], [5.133, 6.892, 8.463], [8.111, 5.044, 6.473], [3.501, 2.99, 6.034], [4.367, 2.756, 9.068], [4.866, 2.257, 6.524], [0.227, 1.495, 11.336], [2.849, 6.98, 5.677], [6.266, 4.512, 10.68], [3.508, 9.333, 8.358], [3.264, 0.193, 7.464], [6.653, 6.576, 8.015], [2.259, 8.384, 7.895], [7.086, 2.053, 14.274], [0.853, 5.919, 11.233], [1.41, 3.635, 12.281], [4.45, 9.982, 11.351], [0.204, 7.961, 6.383], [2.134, 4.249, 9.719], [7.638, 2.298, 10.621], [5.682, 6.266, 12.555], [5.107, 8.747, 12.167], [1.571, 1.404, 13.683], [8.663, 4.085, 9.009], [6.989, 0.847, 10.152], [3.677, 9.652, 9.933], [8.807, 4.879, 11.29], [5.11, 5.556, 11.224], [1.923, 1.676, 9.373], [9.752, 2.341, 13.545], [9.102, 10.183, 6.588], [2.8, 1.732, 5.252], [9.939, 0.973, 8.817], [10.433, 8.168, 23.321], [4.208, 7.938, 18.607], [6.679, 1.804, 18.421], [6.933, 2.92, 23.324], [2.882, 4.003, 15.456], [1.686, 4.214, 23.696], [3.433, 1.445, 21.934], [7.782, 9.803, 17.796], [10.431, 9.42, 21.738], [3.433, 2.919, 23.322], [7.608, 9.333, 15.741], [10.428, 9.293, 19.545], [0.04, 0.326, 18.138], [8.539, 6.707, 18.554], [8.683, 1.774, 23.748], [3.433, 6.696, 21.936], [6.934, 6.695, 21.936], [8.681, 9.463, 23.696], [8.683, 5.583, 22.223], [8.818, 8.111, 20.021], [10.434, 6.698, 21.932], [1.682, 1.772, 23.746], [1.74, 1.478, 18.412], [10.49, 5.267, 15.399], [5.133, 5.284, 19.97], [10.457, 3.995, 19.615], [3.433, 8.169, 23.323], [5.183, 1.773, 23.747], [1.663, 0.118, 20.077], [6.911, 4.754, 18.042], [10.432, 1.446, 21.935], [3.514, 0.371, 18.279], [8.691, 0.15, 20.049], [5.184, 7.023, 23.748], [5.317, 6.398, 18.13], [6.932, 9.418, 21.739], [10.432, 4.17, 21.741], [5.03, 2.727, 20.019], [7.124, 9.304, 19.658], [8.662, 1.275, 17.962], [6.934, 8.168, 23.323], [1.698, 8.142, 19.576], [7.502, 4.944, 15.122], [5.179, 4.214, 23.696], [8.68, 4.215, 23.698], [1.676, 2.778, 19.909], [6.933, 1.446, 21.936], [5.289, 10.412, 19.988], [8.685, 7.022, 23.748], [5.183, 0.333, 22.223], [10.217, 7.811, 18.056], [1.621, 5.349, 20.022], [3.433, 4.169, 21.738], [3.393, 4.054, 19.661], [6.913, 3.597, 19.691], [1.682, 0.333, 22.22], [3.286, 5.288, 18.024], [5.183, 5.583, 22.224], [5.182, 9.463, 23.696], [8.682, 0.334, 22.223], [6.933, 4.168, 21.74], [3.551, 2.766, 17.975], [3.373, 9.349, 19.623], [1.681, 9.464, 23.694], [9.011, 7.523, 15.292], [8.666, 5.284, 20.086], [3.433, 9.418, 21.739], [10.433, 2.919, 23.324], [1.502, 6.721, 18.133], [1.682, 5.584, 22.224], [1.682, 7.023, 23.748], [8.827, 2.762, 19.489], [9.527, 6.324, 13.146], [8.59, 3.083, 16.721], [5.514, 2.939, 16.184], [4.95, 1.411, 18.797], [5.007, 5.472, 16.29], [2.265, 7.546, 16.641], [10.075, 4.097, 16.592], [6.551, 7.901, 14.363], [3.996, 4.084, 16.551], [10.182, 5.294, 18.013], [4.111, 1.482, 14.281], [5.581, 1.499, 15.087], [2.503, 8.099, 14.971], [1.038, 7.504, 14.269], [7.028, 3.913, 16.376], [7.112, 7.225, 16.898], [7.445, 6.61, 15.214], [8.57, 1.25, 14.284], [8.838, 0.615, 15.938], [0.521, 2.948, 17.618], [6.678, 7.396, 19.286], [3.936, 7.466, 14.214]]}, "structure_after_r2SCAN": {"cell_angstrom": [10.5, 10.5, 29.0], "elements": "O O Si O O O O O O O Si O O O Si Si O O Si Si O O Si Si O O Si O Si Si O Si Si Si Si Si O Si Si O Si O Si O O O O O Si O O O O O O Si O O O O O O O Si O O Si O O O O O Hf O O Hf O O O O O Hf Hf Hf O Hf O O O O Hf O O O Hf O O Hf Hf O O O O O O O Hf O O O Hf Hf Hf O O O O O O O O Hf O O O Hf Hf Hf O Hf O Hf O O Hf O O O O Hf Hf Hf O O O O O Al O O Al O V O O Al Al O Al O Al V O O O O", "tags": "0101110100101101000010010111110001110000000001010000111101111101111110002112122122111122222122111122112112122111211221212211211212222112112212211111111111111111111111", "positions_angstrom": [[8.918, 8.432, 8.43], [3.356, 0.33, 12.215], [9.775, 1.052, 7.197], [8.086, 10.132, 10.241], [9.313, 7.638, 10.801], [5.743, 0.585, 11.074], [4.837, 8.443, 8.028], [2.927, 10.115, 14.8], [6.283, 1.078, 8.644], [0.777, 1.049, 6.61], [5.282, 7.79, 13.284], [5.702, 6.305, 5.6], [0.31, 9.719, 10.145], [4.935, 6.679, 10.029], [7.134, 6.383, 6.472], [3.055, 0.8, 13.751], [3.78, 4.45, 5.345], [2.109, 9.531, 5.485], [1.842, 8.138, 6.326], [5.511, 2.351, 7.999], [6.122, 10.879, 15.677], [2.535, 3.349, 7.299], [4.111, 5.93, 5.996], [7.856, 3.99, 10.44], [6.579, 3.515, 7.776], [8.26, 10.552, 13.677], [0.61, 0.855, 9.919], [3.648, 5.13, 11.624], [10.351, 7.046, 14.454], [9.301, 9.019, 9.916], [4.159, 5.885, 7.62], [8.142, 3.76, 7.498], [2.794, 3.078, 8.868], [0.733, 2.358, 12.627], [2.084, 4.84, 11.218], [9.828, 6.264, 11.532], [8.94, 2.442, 6.897], [2.239, 0.499, 6.183], [9.228, 8.556, 6.84], [8.087, 7.658, 6.07], [5.133, 6.892, 8.463], [8.111, 5.044, 6.473], [3.501, 2.99, 6.034], [4.367, 2.756, 9.068], [4.866, 2.257, 6.524], [0.251, 1.523, 11.343], [2.849, 6.98, 5.677], [6.334, 4.576, 10.731], [3.508, 9.333, 8.358], [3.264, 0.193, 7.464], [6.653, 6.576, 8.015], [2.259, 8.384, 7.895], [7.149, 2.447, 14.178], [0.925, 5.992, 11.198], [1.504, 3.702, 12.218], [4.466, 10.111, 11.297], [0.204, 7.961, 6.383], [2.202, 4.305, 9.694], [7.678, 2.341, 10.633], [5.744, 6.399, 12.55], [5.087, 8.852, 12.085], [1.603, 1.534, 13.68], [8.663, 4.085, 9.009], [7.026, 0.896, 10.136], [3.669, 9.722, 9.92], [8.894, 4.924, 11.294], [5.175, 5.628, 11.245], [1.918, 1.707, 9.381], [9.833, 2.609, 13.47], [9.102, 10.183, 6.588], [2.8, 1.732, 5.252], [9.939, 0.973, 8.817], [10.625, 8.68, 23.221], [4.462, 8.486, 18.518], [6.849, 2.303, 18.323], [7.124, 3.432, 23.223], [3.054, 4.507, 15.364], [1.877, 4.725, 23.595], [3.624, 1.957, 21.834], [7.893, 10.252, 17.712], [10.623, 9.931, 21.637], [3.624, 3.43, 23.221], [7.634, 9.732, 15.649], [10.61, 9.788, 19.442], [0.207, 0.838, 18.051], [8.722, 7.202, 18.461], [8.875, 2.286, 23.647], [3.624, 7.208, 21.835], [7.126, 7.207, 21.835], [8.873, 9.975, 23.595], [8.875, 6.094, 22.122], [9.0, 8.607, 19.931], [10.625, 7.209, 21.831], [1.873, 2.284, 23.645], [1.92, 1.99, 18.324], [10.684, 5.725, 15.366], [5.315, 5.793, 19.887], [10.632, 4.474, 19.527], [3.625, 8.681, 23.222], [5.374, 2.284, 23.647], [1.844, 0.623, 19.978], [7.074, 5.202, 17.946], [10.624, 1.958, 21.835], [3.697, 0.885, 18.181], [8.85, 0.628, 19.94], [5.375, 7.534, 23.647], [5.498, 6.895, 18.031], [7.124, 9.93, 21.639], [10.624, 4.682, 21.641], [5.212, 3.226, 19.932], [7.278, 9.761, 19.568], [8.802, 1.71, 17.868], [7.126, 8.68, 23.222], [1.896, 8.656, 19.437], [7.678, 5.342, 15.081], [5.37, 4.725, 23.596], [8.871, 4.727, 23.597], [1.867, 3.273, 19.836], [7.125, 1.958, 21.835], [5.469, 10.938, 19.904], [8.877, 7.534, 23.647], [5.374, 0.844, 22.122], [10.386, 8.314, 17.959], [1.802, 5.851, 19.92], [3.624, 4.681, 21.637], [3.584, 4.558, 19.566], [7.104, 4.084, 19.604], [1.873, 0.845, 22.12], [3.494, 5.792, 17.94], [5.374, 6.095, 22.123], [5.374, 9.975, 23.595], [8.873, 0.846, 22.122], [7.124, 4.68, 21.639], [3.73, 3.278, 17.889], [3.564, 9.863, 19.512], [1.872, 9.975, 23.593], [9.101, 7.918, 15.149], [8.857, 5.779, 19.998], [3.625, 9.929, 21.638], [10.625, 3.431, 23.223], [1.648, 7.187, 18.054], [1.874, 6.095, 22.123], [1.873, 7.534, 23.647], [9.011, 3.247, 19.392], [9.652, 6.507, 13.103], [8.772, 3.503, 16.655], [5.649, 3.373, 16.087], [5.127, 1.924, 18.701], [5.204, 5.943, 16.193], [2.433, 7.933, 16.555], [10.231, 4.555, 16.521], [6.57, 8.204, 14.274], [4.176, 4.576, 16.453], [10.328, 5.777, 17.935], [4.16, 1.88, 14.191], [5.637, 1.92, 14.995], [2.624, 8.41, 14.866], [1.107, 7.954, 14.167], [7.191, 4.302, 16.311], [7.242, 7.699, 16.802], [7.55, 7.0, 15.129], [8.601, 1.593, 14.184], [8.885, 1.025, 15.848], [0.734, 3.48, 17.552], [6.882, 7.843, 19.206], [3.972, 7.606, 14.143]]}, "run_times": ["melt and quench of 2 cells with the learned potential PET-MAD, 64 runs (166 atoms): 2,394 to 5,449 s each on 4 vCPUs (AMD EPYC, Intel Xeon).", "r²SCAN relaxation, 128 runs (166 atoms): 111 to 646 s each on 16 vCPUs (AMD EPYC, Intel Xeon).", "HSE06 single point, 4 runs (166 atoms): 408 to 1,117 s each on 16 vCPUs (AMD EPYC, Intel Xeon)."]}